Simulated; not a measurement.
{"formula": "Co2Mn3Cr3O16", "space_group": "Cm", "property": "relaxed structure and formation energy", "method": {"name": "r²SCAN+U (U = 2.3 eV on Co, 1.7 eV on Mn and 1 eV on Cr)", "program": "dft", "known_error": "On oxides and halides with a U in our tests, it missed measured formation enthalpies by 0.03 eV per atom and volumes by 1% on average. Its competing phases and elements may have used any of our builds. Put on one zero, their energies agreed within 0.13 meV per atom in nine of ten, but about one magnetic run in fifty ended in another state."}, "notes": ["A learned potential took the relaxation's first steps, and DFT finished it. No distortion of lower symmetry was looked for, except any that an order of spins or orbitals brings, so the crystal may be unstable against one.", "The hull is built from a list of measured and predicted phases of these elements, in the same method. Most of those were relaxed by a learned potential and then loosely by DFT, which in a few left the potential's cell as it was.", "The energies of the metals with a U, and of O₂, F₂ and Cl₂, each have a shift that is fitted to measured formation enthalpies.", "The states at the Fermi level are averaged over about 0.1 eV.", "A label such as Co1 counts that element's sites, in the structure's order.", "The formation energy is relative to Co's fitted energy, Mn's fitted energy, Cr's fitted energy and O₂'s fitted energy.", "r²SCAN+U can choose the wrong magnetic order, or give one to a crystal that really has none."], "caution": "Some of these results are doubtful; see the notes after them.", "structure": {"cell": {"a": 9.849, "b": 5.683, "c": 8.542, "beta": 90.41}, "sites": [["Co", "2a", 0, 0, 0], ["Co", "2a", 0.3355, 0, 0.5025], ["Mn", "2a", 0.4959, 0, 0.2332], ["Mn", "4b", 0.0791, 0.2459, 0.7286], ["Cr", "2a", 0.8283, 0, 0.7188], ["Cr", "4b", 0.2458, 0.2536, 0.2204], ["O", "2a", 0.0011, 0, 0.612], ["O", "2a", 0.1445, 0, 0.8581], ["O", "2a", 0.1953, 0, 0.3593], ["O", "2a", 0.3332, 0, 0.1146], ["O", "2a", 0.4933, 0, 0.6185], ["O", "2a", 0.6622, 0, 0.8354], ["O", "2a", 0.6643, 0, 0.3389], ["O", "2a", 0.8393, 0, 0.1265], ["O", "4b", 0.0839, 0.2446, 0.1227], ["O", "4b", 0.2525, 0.2474, 0.6196], ["O", "4b", 0.405, 0.2167, 0.3615], ["O", "4b", 0.4266, 0.2867, 0.8576]], "relaxed_in": "r²SCAN+U (U = 2.3 eV on Co, 1.7 eV on Mn and 1 eV on Cr)", "before_relaxation": {"source": "a calculated one from the Materials Project", "space_group": "Cm", "cell": {"a": 10.074, "b": 5.816, "c": 8.698, "beta": 90.66}, "sites": [["Co", "2a", 0, 0, 0], ["Co", "2a", 0.3353, 0, 0.5006], ["Mn", "2a", 0.4956, 0, 0.2289], ["Mn", "4b", 0.0802, 0.2478, 0.7301], ["Cr", "2a", 0.8283, 0, 0.7186], ["Cr", "4b", 0.2475, 0.2516, 0.218], ["O", "2a", 0.0021, 0, 0.6173], ["O", "2a", 0.1436, 0, 0.8633], ["O", "2a", 0.196, 0, 0.3573], ["O", "2a", 0.3362, 0, 0.1104], ["O", "2a", 0.496, 0, 0.6197], ["O", "2a", 0.6623, 0, 0.8362], ["O", "2a", 0.6636, 0, 0.3316], ["O", "2a", 0.8404, 0, 0.124], ["O", "4b", 0.0822, 0.2407, 0.121], ["O", "4b", 0.2527, 0.2458, 0.6237], ["O", "4b", 0.4043, 0.2144, 0.3598], ["O", "4b", 0.4278, 0.2877, 0.8616]]}}, "values": {"formation_energy_eV_per_atom": -1.596, "energy_above_hull_meV_per_atom": 145, "band_gap_eV": 0.0, "states_at_fermi_level_per_eV_per_atom": 0.28, "unenhanced_sommerfeld_coefficient_mJ_per_K2_per_mol_of_atoms": 0.66, "density_g_per_cm3": 4.83, "volume_Å3_per_atom": 9.96, "magnetic_order": "ferrimagnetic", "kind_of_order_is_decided_in_this_method": false, "net_moment_μB_per_formula_unit": 13.0, "dimensions_of_bonding": 3, "is_polar": true, "nearest_neighbours_Å": {"Cr–O": 1.8, "Co–O": 1.84, "Mn–O": 1.88}, "neighbours": {"Co1": "6 O (2 at 1.86, 1 at 1.88 and 3 at 1.92 Å) [CoO₆ octahedron, angles 81 to 93°]", "Co2": "6 O (2 at 1.84, 2 at 1.86 and 2 at 1.91 Å) [CoO₆ octahedron, angles 81 to 95°]", "Mn1 and Mn2": "6 O at 1.88 to 1.95 Å [MnO₆ octahedron, angles 81 to 98°]", "Cr1 and Cr2": "6 O at 1.80 to 1.98 Å [CrO₆ octahedron, uneven bonds, angles 76 to 105°]", "O1 and O6": "2 Mn at 1.88 to 1.89 Å and 1 Cr at 1.92 to 1.94 Å", "O2 and O5": "1 Co at 1.84 to 1.88 Å and 2 Mn at 1.89 to 1.92 Å", "O3 and O8": "1 Co at 1.84 to 1.92 Å and 2 Cr at 1.86 to 1.93 Å", "O4 and O7": "1 Mn at 1.88 to 1.89 Å and 2 Cr at 1.91 Å", "O9, O10, O11 and O12": "1 Cr at 1.80 to 1.98 Å, 1 Co at 1.86 to 1.92 Å and 1 Mn at 1.88 to 1.95 Å"}, "shortest_distances_of_other_pairs_Å": {"Mn–Mn": 2.79, "Co–Mn": 2.8, "Cr–Cr": 2.8, "Mn–Cr": 2.83, "Co–Cr": 2.93}, "lowest_mixture_of_other_formulas": [{"formula": "CoCrO4", "space_group": "Cmcm", "share_of_atoms": 0.5, "formation_energy_eV_per_atom": -1.587, "structure_is_from": "the Materials Project"}, {"formula": "MnO2", "space_group": "P4_2/mnm", "share_of_atoms": 0.375, "formation_energy_eV_per_atom": -1.836, "structure_is_from": "the Materials Project"}, {"formula": "CrO2", "space_group": "P4_2/mnm", "share_of_atoms": 0.125, "formation_energy_eV_per_atom": -2.077, "structure_is_from": "the Materials Project"}], "energy_above_that_mixture_meV_per_atom": 145}, "notes_on_the_results": {"notes": ["Through its 6 O, Co1 shares edges with 2 Mn and 1 Cr, and corners with 2 Mn and 4 Cr. Through its 6 O, Co2 shares edges with 1 Mn and 2 Cr, and corners with 4 Mn and 2 Cr. Through its 6 O, Mn1 shares edges with 1 Co and 4 Cr, and corners with 2 Co. Through its 6 O, Mn2 shares edges with 1 Co, 2 Mn and 2 Cr, and corners with 2 Co. Through its 6 O, Cr1 shares edges with 1 Co and 4 Mn, and corners with 2 Co. Through its 6 O, Cr2 shares edges with 1 Co, 2 Mn and 2 Cr, and corners with 2 Co.", "No other structure of this formula was found to lie lower.", "The magnetic order is undecided, since the lowest states are too close to rank with confidence.", "Occupations of the d shells' natural orbitals, out of 1 for each spin, with U = 2.3 eV on Co and 1 eV on Cr and 1.7 eV on Mn: Co1, majority 0.99 × 3, 0.33 × 2 and minority 0.97 × 2, 0.92, 0.38, 0.36; Co2, majority 0.99 × 3, 0.48 × 2 and minority 0.98 × 2, 0.45, 0.41, 0.33; Mn1, majority 0.99 × 3, 0.53, 0.51 and minority 0.32, 0.31, 0.13, 0.11 × 2; Mn2, majority 0.99 × 2, 0.98, 0.52, 0.51 and minority 0.33, 0.31, 0.13, 0.11 × 2. Other sites are left out.", "The electrons with a U may settle in several states, and this is the lowest that a search found in this cell.", "The crystal comes out as a metal with its U, which suits insulators: a U favours moments, and an order of charges or orbitals that would open a gap can be missed."]}, "run_times": {"relaxation_and_ground_state": ["The learned potential PET-OMat, first guess at the structure, which DFT may not use (24 atoms): 8 s on 4 vCPUs (Intel Xeon).", "r²SCAN+U single point, 71 runs: from 16 s (24 atoms, 120 k-points, light settings) to 4.7 min (24 atoms, 120 k-points, spin-polarised, light settings) on 16 vCPUs (AMD EPYC), summing to 66 min.", "r²SCAN+U single point, 12 runs (24 atoms, spin-polarised): from 25 s (24 k-points, light settings) to 2.2 min (36 k-points) on 4 vCPUs (AMD EPYC), summing to 12 min.", "r²SCAN+U search for the lowest filling of the orbitals, 3 runs (24 atoms, 16 k-points, spin-polarised, light settings): 50 s to 9.4 min each on 4 vCPUs (AMD EPYC), summing to 19 min.", "r²SCAN+U relaxation, 10 runs (spin-polarised): from 82 s (48 atoms, 96 k-points, 2 steps) to 6.0 min (24 atoms, 160 k-points, 10 steps) on 16 vCPUs (AMD EPYC), summing to 30 min.", "r²SCAN+U single point (24 atoms, 36 k-points, spin-polarised): 3.0 min on 4 vCPUs (AMD EPYC).", "r²SCAN+U single point with band energies, 2 runs (24 atoms, 360 k-points, spin-polarised): 98 s (bands at 28 k-points) and 2.4 min (bands at 283 k-points) on 16 vCPUs.", "Together these used 29 vCPU-hours."]}}